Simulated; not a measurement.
{"film": "amorphous InGaZnO₄ of low density (5.24 g/cm³)", "defect": "one added H", "method": "Plane-wave PAW DFT in VASP 6.6.1, with the potentials In_d, Ga_d_GW, Zn, O and H, at 450 eV, in a periodic amorphous cell of about 72 metal atoms, made self-consistent at the one k-point (¼, ¼, ¼). Each run begins with a rough one in PBEsol, which in a charged cell gives a BRMIX warning, as it starts from neutral atoms. Every run is a single point at a structure that r²SCAN relaxed in our DFT code, in a cell that a learned potential had quenched. A defect's structure is a minimum from a search about one site. It needn't be the lowest there, nor its charge the stable one. The cell has one defect for about 100 O, and a uniform background cancels any charge. Its O are matched to the perfect film's by the least movement, which also names any vacant site, and a distance from the defect is from the nearest of that site and its H. r²SCAN and LAK are meta-GGAs, and HSE06 is a screened hybrid. A quadrupole coupling, as NMR sees it, is C_Q = eQV_zz/h, where V_zz is the largest principal value in size of the electric field gradient at the nucleus, with the atoms at rest and no spin. η is that tensor's asymmetry, from 0 to 1, and near 1 the sign of C_Q means little. Q is 2.85783 for ²H, −25.58 for ¹⁷O, 772 for ¹¹⁵In, 107 for ⁷¹Ga and 122 for ⁶⁷Zn, in mb (Pyykkö, Mol. Phys. 116, 1328, 2018), the last good to 8%. The cores are frozen, so their polarisation is left out. The atoms described are any H, any hydroxyl's O, the nearest metal to any H on metal and, where electrons are trapped, the nearby metal or pair of metals whose spheres gain most s electrons in r²SCAN. Beside an H, those must also match the metals that hold the electrons in our DFT code. If that leaves no O or no metal, the most changed one is added, which is that within 4 Å whose 1s level the defect moves most, up or down. In, Ga and Zn count as bonded to O within 2.65, 2.35 and 2.5 Å, and to H within 2.45, 2.2 and 2.25, and H to O within 1.3.", "film's_making": "The film is modelled by 8 cubic, periodic and stoichiometric cells of 168 atoms, with no surface and no hydrogen of their own. A learned potential cooled each from a melt, at 10 K/ps from 1,900 to 700 K, in a swollen box that it then released, which left it less dense, with wider voids. r²SCAN relaxed the cells to zero pressure, though a cube keeps a shear stress of about 1 GPa, and aged them: it put a vacancy (neutral, and +2) or a proton at each O, or a hydride beside each metal atom, relaxed, undid that and relaxed again, and kept any form that was over 0.04 eV lower with no O–O or metal–metal bond. A wider search can still find lower ones. A sputtered or ALD film isn't made so, and its structure may differ.", "known_errors": "Against PySCF's r²SCAN with all electrons in 11 small molecules, the gradients at In, Ga and Zn were on average 10 to 12% too small with the usual potentials, and 2 to 4% with semicore ones, which free the next s and p shells. With either they were about 4% too small at O, and 3% too large at H. In four cells of amorphous InGaZnO₄, semicore potentials raised In's by 10%, Ga's by 9% and Zn's by 4%. No value here is corrected for that. In five defects' cells with the usual potentials, a cutoff of 600 eV or four k-points moved an element's in r²SCAN by under 1% on average. No larger cell was tried, and no second code has repeated a film.", "lab_check": "Against seven measured couplings of Zn, Ga and O in crystalline oxides and hydroxides, r²SCAN's median miss was 20%, which misses our bar of 15%, LAK's 20% and HSE06's 18%. r²SCAN's were 20 to 26% too small at three Ga, 43% at the one Zn, and up to 17% too large at three O. With semicore potentials, which we tried afterwards, its median miss was 18%. We found none at In or H, or in a film.", "series": "Quadrupole couplings: added H atoms in amorphous InGaZnO₄ of low density (5.24 g/cm³)", "cell": {"name": "cell 3, site 156", "atoms_with_no_defect": "In24 Ga24 Zn24 O96", "side_Å": 13.47, "film's_density_g/cm³": 5.24}, "charge": "−1", "hydrogen_is": "a hydroxyl", "atoms_within_4_Å_of_the_defect_or_described_below,_by_their_numbers_in_this_cell,_xyz_in_Å": "H 168: 0.00 0.00 0.00; O 156: 0.93 0.31 0.12; O 76: -1.76 -0.34 -0.25; Ga 31: 1.96 -0.67 -1.06; Zn 61: 1.27 1.19 1.93; Ga 27: -2.26 1.40 0.30; Ga 33: -2.14 -2.04 0.39; O 120: -1.34 2.54 -0.82; O 127: 1.62 -2.47 -0.72; O 73: 1.68 -0.91 -2.86; O 112: -1.20 -2.84 1.73; O 150: 1.44 -2.23 2.41; In 2: -2.80 -0.18 -2.27; O 152: 3.19 1.69 1.12; O 103: -2.73 1.83 1.95; O 167: -1.45 -1.53 -3.23; Ga 45: 1.91 -3.22 0.90; O 139: -1.71 -3.40 -0.84; O 92: 3.73 -0.21 -1.35; In 19: -1.03 2.10 3.23", "about_this_form": ["Its H is bonded as at charge +1, and metals nearby trap the two further electrons. Except in Ga-rich films with no In, such forms nearly always lie over their site's form at +1 in HSE06, even with the Fermi level at the conduction edge."], "nuclei": [{"nucleus": "²H of atom 168", "is": "a hydroxyl's H", "neighbours_(and_how_many_O_each_metal_has)": "nearest O at 0.984 and 1.81 Å; its O has Ga at 1.85 Å (4 O), Zn at 2.04 Å (3 O)", "C_Q_MHz": {"r²SCAN": 0.234, "LAK": 0.234, "HSE06": 0.235}, "η": {"r²SCAN": 0.12, "LAK": 0.12, "HSE06": 0.12}}, {"nucleus": "¹⁷O of atom 156", "is": "a hydroxyl's O", "neighbours_(and_how_many_O_each_metal_has)": "Ga at 1.85 Å (4 O), Zn at 2.04 Å (3 O); H at 0.984 Å", "from_the_defect_Å": 0.98, "in_the_perfect_film": "Ga at 1.80 Å (4 O), Ga at 1.87 Å (4 O), Zn at 1.95 Å (4 O)", "moved_from_there_Å": 0.31, "in_the_perfect_film_in_r²SCAN": {"C_Q_MHz": 5.1, "η": 0.82}, "C_Q_MHz": {"r²SCAN": 7.23, "LAK": 6.88, "HSE06": 7.39}, "η": {"r²SCAN": 0.47, "LAK": 0.56, "HSE06": 0.47}}, {"nucleus": "¹¹⁵In of atom 19", "is": "a metal with a share of the trapped electrons", "neighbours": "O at 2.14, 2.22 and 2.27 Å; nearest metal Zn at 2.80 Å", "from_the_defect_Å": 3.99, "in_the_perfect_film": "O at 1.99, 2.11, 2.12 and 2.14 Å; nearest metal In at 3.11 Å", "moved_from_there_Å": 0.4, "s_electrons_gained_in_r²SCAN": 0.15, "in_the_perfect_film_in_r²SCAN": {"C_Q_MHz": -297, "η": 0.89}, "C_Q_MHz": {"r²SCAN": 402, "LAK": 398, "HSE06": 421}, "η": {"r²SCAN": 0.66, "LAK": 0.69, "HSE06": 0.69}}], "other_atoms_within_4_Å": {"columns": "the atom (and its neighbours), its distance from the defect in Å, C_Q in MHz in the perfect film in r²SCAN, the same here in r²SCAN, LAK and HSE06, and η here in r²SCAN", "rows": ["O 76 (InGa2) 1.81 6.42 4.15 3.95 4.28 0.93", "Ga 31 (4 O) 2.33 -15.4 15.0 15.0 15.8 0.70", "Zn 61 (3 O, was 4 O) 2.60 38.2 24.8 25.5 25.4 0.32", "Ga 27 (4 O) 2.67 15.6 -25.5 -25.6 -26.9 0.69", "Ga 33 (4 O) 2.99 14.3 13.3 13.3 13.9 0.12", "O 120 (In2Ga) 2.99 4.59 4.31 3.91 4.57 0.86", "O 127 (InGa2) 3.04 5.24 5.09 4.70 5.30 0.38", "O 73 (In2GaZn) 3.44 -2.52 -2.62 -2.30 -2.81 0.57", "O 112 (Ga2Zn) 3.53 5.18 5.26 4.87 5.44 0.87", "O 150 (InGa2) 3.59 4.74 4.96 4.59 5.15 0.50", "In 2 (6 O) 3.61 -129 -188 -187 -197 0.34", "O 152 (InGaZn2) 3.78 2.90 2.94 2.74 3.11 0.18", "O 103 (InGaZn) 3.82 5.81 4.46 -3.96 4.64 0.91", "O 167 (In3Zn) 3.85 4.07 4.08 3.86 4.25 0.25", "Ga 45 (4 O) 3.85 -12.5 -12.6 -12.5 -13.0 0.78", "O 139 (In2GaZn) 3.90 -3.14 -3.22 -2.92 -3.42 0.62", "O 92 (InGaZn) 3.97 5.27 5.21 4.76 5.43 0.38"]}, "run_times": ["r²SCAN ground state, with core levels and field gradients, in VASP, 2 runs (168 to 169 atoms): 836 to 925 s each on 16 vCPUs (AMD EPYC, Intel Xeon).", "LAK ground state, with core levels and field gradients, in VASP (169 atoms): 527 s on 16 vCPUs (Intel Xeon).", "HSE06 ground state, with core levels and field gradients, in VASP (169 atoms): 2,914 s on 16 vCPUs (AMD EPYC)."]}